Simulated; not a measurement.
{"formula": "NaNO2", "space_group": "Imm2", "property": "the optical frequencies, with the atoms that move in each", "method": {"name": "lattice dynamics at Γ, starting from the crystal as relaxed in r²SCAN+D4", "program": "our DFT code", "run_in": "r²SCAN+D4", "as_run": ["Our DFT code calculated the vibrations at Γ from displacements in r²SCAN+D4, for the relaxed crystal."], "in_general": "The harmonic frequencies at the zone centre of the primitive cell are calculated in the ground state's own method and magnetic order, for a metal or an insulator. They leave out the longitudinal shift, anharmonicity and the rest of the zone, so they can't show that a crystal is stable. Against 15 or more crystals' measurements, r²SCAN's and HSE06's highest frequency was typically 2 or 3% off, more if soft. Our DFT code gives the force constants, or VASP the forces on displaced atoms, from which our own scripts take them. The scripts impose the crystal's symmetry and the acoustic sum rule, and find the modes."}, "notes": ["Our DFT code calculated the vibrations at Γ from displacements in r²SCAN+D4, for the relaxed crystal."], "values": {"lowest_optical_vibration_at_Γ_in_cm⁻¹": 143, "highest_vibration_at_Γ_without_the_longitudinal_shift_in_cm⁻¹": 1369}, "structure": {"cell": {"a": 3.463, "b": 5.378, "c": 5.491}, "sites": [["Na", "2a", 0, 0, 0], ["N", "2a", 0, 0, 0.4638], ["O", "4d", 0, 0.1963, 0.588]], "relaxed_in": "r²SCAN+D4", "starting_structure": "a measured one from the Crystallography Open Database"}, "notes_on_the_results": {"notes": ["Optical vibrations at Γ in cm⁻¹, each with the element that has the largest share of its kinetic energy: 143 (100% O), 170 (66% O), 172 (60% Na), 219 (51% O), 221 (67% Na), 252 (48% N), 843 (82% O), 1250 (64% N), 1369 (53% N). In a polar crystal these are the transverse frequencies.", "Each element's frequency in cm⁻¹, if one of its atoms moved in every primitive cell, all in step, with the other atoms held, as a root mean square over sites and directions: Na 167, N 848 and O 598. That leaves out the forces between an atom and its own copies, the nearest 3.5 Å away, so an atom that moved alone could be far faster. The root mean square of all the frequencies at Γ, with the three acoustic ones as zero, is 605 cm⁻¹."]}, "run_times": {"this_calculation": ["Our DFT code, r²SCAN+D4 finite-difference Γ-point phonons with their ground state (4 atoms, 180 k-points): 1.7 min on 4 vCPUs (AMD EPYC)."]}}